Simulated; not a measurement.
{"material": "amorphous Ti₆₀Al₄₀ oxide", "nominal_atomic_percent": {"Al": 14.29, "O": 64.29, "Ti": 21.43}, "how_its_cells_were_made": "The learned potential PET-MAD-S 1.6 cooled 6 melts of about 98 atoms (starting temperature 3000 to 3600 K) at 65 to 80 K/ps, with its pressure corrected to DFT's, to 45% of their starting temperature, and then to 300 K in a few ps. VASP, in r²SCAN+rVV10 without spin, then relaxed each glass's atoms and volume at 0 K. Springs kept the hot anions from pairing. So fast a quench leaves more disorder than a real glass has, and the composition may really crystallise or unmix.", "cell": "Number 1 of 6. One cell's values scatter about the glass's.", "atoms_in_the_cell": {"Al": 14, "O": 63, "Ti": 21}, "structure": {"method": "A learned potential's quench, last relaxed in r²SCAN+rVV10 by our DFT code.", "cubic_cell_side_angstrom": 10.233, "positions_angstrom": {"Al": [[2.95, 7.84, 9.93], [5.33, 4.31, 9.95], [8.55, 9.87, 8.53], [7.0, 7.08, 4.99], [9.3, 2.39, 9.97], [2.45, 5.2, 10.05], [8.5, 9.82, 4.61], [6.92, 4.72, 7.05], [8.82, 4.69, 4.24], [7.15, 1.79, 3.9], [6.0, 9.89, 6.01], [0.53, 7.35, 8.4], [2.29, 2.68, 0.33], [4.74, 6.44, 7.73]], "O": [[2.54, 4.03, 6.12], [2.77, 4.32, 3.64], [3.7, 6.56, 3.67], [0.78, 6.06, 9.64], [8.43, 5.31, 2.48], [2.53, 1.03, 9.6], [5.81, 1.15, 4.98], [3.36, 6.37, 9.0], [8.55, 6.68, 0.32], [5.41, 4.84, 8.26], [8.2, 1.47, 8.8], [8.19, 1.74, 1.09], [6.8, 10.19, 7.54], [2.98, 6.57, 1.25], [7.97, 5.51, 8.24], [9.5, 10.02, 10.21], [8.32, 1.23, 5.4], [9.89, 8.92, 5.05], [3.73, 3.9, 0.29], [8.69, 6.46, 4.86], [8.27, 8.41, 2.23], [5.92, 7.52, 8.59], [9.09, 8.08, 8.17], [9.78, 0.3, 7.34], [1.44, 4.46, 1.25], [1.55, 6.85, 4.53], [3.16, 1.86, 4.52], [4.14, 8.99, 3.38], [5.09, 3.96, 5.25], [6.04, 10.18, 1.45], [7.97, 0.4, 3.17], [6.24, 6.19, 6.26], [5.07, 0.59, 9.54], [2.08, 9.6, 4.66], [0.41, 2.77, 6.1], [6.22, 6.92, 3.41], [8.93, 3.97, 0.46], [5.94, 7.48, 0.97], [3.68, 6.61, 6.25], [9.76, 3.22, 8.31], [6.02, 2.38, 2.5], [0.92, 1.69, 3.52], [1.22, 8.21, 6.91], [2.25, 0.64, 6.95], [7.36, 9.2, 9.83], [0.64, 1.94, 0.43], [3.32, 1.61, 1.73], [6.88, 2.91, 7.25], [6.33, 4.93, 1.06], [6.09, 2.7, 10.07], [7.98, 3.28, 3.54], [3.87, 8.86, 8.64], [0.43, 6.61, 2.19], [1.95, 3.78, 8.93], [0.44, 5.9, 7.07], [1.45, 9.8, 1.91], [3.94, 8.77, 0.83], [1.39, 8.56, 9.53], [0.33, 4.5, 4.03], [7.16, 8.83, 5.21], [4.63, 1.66, 7.37], [8.37, 4.11, 5.93], [4.44, 9.13, 6.03]], "Ti": [[3.49, 0.37, 8.23], [1.45, 3.16, 4.54], [7.73, 7.05, 8.96], [8.81, 2.43, 6.78], [6.35, 1.63, 8.45], [7.98, 10.1, 1.33], [7.44, 6.87, 1.95], [3.68, 5.13, 5.12], [3.34, 8.23, 4.91], [4.54, 7.58, 2.28], [0.14, 7.1, 5.53], [1.95, 5.82, 2.73], [2.31, 0.61, 3.2], [5.12, 1.5, 1.18], [0.95, 4.09, 7.47], [4.48, 2.29, 5.61], [9.97, 5.51, 0.91], [7.49, 3.61, 1.7], [1.04, 0.01, 0.25], [0.88, 9.89, 6.32], [5.48, 8.95, 9.9]]}}, "density": {"method": "The volume that VASP's r²SCAN+rVV10 gave after the learned potential's quench.", "known_error": "It was 4% from the measured density (root mean square) in 45 oxide glasses and dense films.", "g_per_cm3": 3.7}, "thermal_conductivity": {"method": "Calculated by the harmonic theory of Allen and Feldman, in r²SCAN+rVV10 without spin, by our plane-wave PAW DFT code. That relaxed the cell's atoms again at its volume, to 0.003 eV/Å, and found its force constants by perturbation theory, at 500 eV and Γ. They were interpolated to 4×4×4 wavevectors, with the long-ranged forces of the Born charges. A mode's diffusivity sums its couplings to the others by the heat flux, and we gave that sum's delta function a Gaussian's standard deviation of 1.4 meV, which is four spacings of the lower half of the modes. The modes have Bose–Einstein statistics, and the structure is frozen at every temperature. Anharmonicity, the long free paths of sound waves, any electrons' heat and a film's interfaces are left out.", "known_error": "It usually reads low, and it failed its check on films. For about 55 bulk oxide glasses at room temperature, it gave a median 0.8 of the measured value, and 0.65 to 1.1 for eight in ten. About a quarter of those were measured as diffusivities, which we multiplied by our own heat capacities. For 19 oxide and nitride films the median was 0.8 too, but that range was 0.5 to 1.6, and it predicted the changes between one laboratory's films no better than assuming none. In–Zn and In–Ga–Zn oxides read 0.45 to 0.75, and no oxide of Hf or Zr could be checked. Other temperatures are nearly unchecked, and the cold values can be much lower still, as Si₃N₄'s was at 100 K.", "at_300_k_w_per_m_k": 1.33, "along_x_y_and_z_at_300_k_w_per_m_k": [1.34, 1.28, 1.38], "by_temperature_w_per_m_k": {"100 K": 0.547, "150 K": 0.836, "200 K": 1.05, "250 K": 1.22, "300 K": 1.33, "400 K": 1.48, "500 K": 1.57, "600 K": 1.62}}, "dielectric_response": {"method": "Perturbation theory in r²SCAN+rVV10 by our DFT code, on a shifted 2×2×2 mesh, with the ions' part from the harmonic modes at Γ. One soft mode can dominate that part in a cell.", "known_error": "These weren't themselves checked against measurements. In 356 oxide cells both constants were a median 2% above those of a method in VASP, whose static constant erred by about 25% against measured oxides. That one was 1.6 to 1.8 times too high for five of nine films with much La or Zr, and only 0.4 to 0.6 of the four highest measured constants, those of Nb₂O₅, SrTa₂O₆, LaLuO₃ and a bismuth borate.", "electronic_dielectric_constant": 4.48, "static_dielectric_constant": 18.5, "mean_born_charges_e": {"Al": 3.22, "O": -2.29, "Ti": 4.72}}, "run_times": ["r²SCAN+rVV10 relaxation, perturbation theory with a field and Allen–Feldman sums in our DFT code (98 atoms): 396 s on 16 vCPUs (AMD EPYC)."]}